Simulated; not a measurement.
{"formula": "SrSiS3", "space_group": "C2/m", "property": "surface energy and band edges", "of": {"face": "(1 0 0)", "termination": "Sr, with 2 S at 0.87 Å beneath it as cut"}, "method": {"name": "r²SCAN on a slab, with HSE06 for the band edges that are marked so", "program": "dft", "known_error": "In our tests on ten faces, ionisation energies were on average 0.4 eV off in HSE06 and 0.8 in r²SCAN, and up to 1.1 and 1.7 too low (MgO), and seven faces' affinities 0.3 and 0.4 eV off on average, and up to 0.9 and 1.2; the surface energy is untested."}, "notes": ["The band edges are the crystal's own, and leave out the face's states in the gap.", "The cut breaks 19.1 Sr–S (3.10 to 3.42 Å) bonds per nm², for the two new faces together.", "The slab is bare and stoichiometric. A learned potential (PET-OMat) chose its cut and starting positions, from which r²SCAN relaxed it, with its middle held. A reconstruction may have been missed.", "The remaining notes are on the crystal's structure and ground state.", "The gap in r²SCAN is typically 20 to 30% too narrow, by our tests."], "caution": "Some of these results are doubtful; see the notes after them.", "structure": {"cell": {"a": 11.305, "b": 8.831, "c": 4.744, "beta": 93.04}, "sites": [["Sr", "4i", 0.203, 0, 0.7487], ["Si", "4g", 0, 0.3315, 0], ["S", "4i", 0.4011, 0, 0.2268], ["S", "8j", 0.1263, 0.2081, 0.2345]], "relaxed_in": "r²SCAN", "starting_structure": "a calculated one from the Alexandria database", "slab": {"atoms": 40, "thickness_A": 22.6, "surface_cell": {"a": 4.74, "b": 8.83, "gamma": 90.0}}}, "values": {"surface_energy_J_per_m2": 0.28, "ionisation_energy_eV": 6.2, "electron_affinity_eV": 3.16, "ionisation_energy_hse06_eV": 6.63, "electron_affinity_hse06_eV": 3.0, "gap_at_face_eV": 2.55, "filled_surface_states_above_valence_top_eV": 0.49, "tensile_surface_stress_averaged_over_directions_N_per_m": -0.5, "outer_atoms_move_out_from_slab_middle_A": {"Sr": -1.18}}, "ground_state": {"method": "r²SCAN", "program": "dft", "energy_above_hull_meV_per_atom": 41, "magnetic_order": "none"}, "notes_on_the_results": {"notes": ["Relaxing moves Sr atoms by up to 1.2 Å, so the values are of a face that has rearranged, and may no longer end as it was cut."]}, "run_times": {"this_property": ["The learned potential PET-OMat, first guess at the structure, which DFT may not use (10 atoms): 9 s on 4 vCPUs (AMD EPYC).", "The learned potential PET-OMat, screening and relaxations of candidate slabs, 3 runs (at most 128 atoms): from 43 s (1 face) to 4.5 min (13 faces) on 16 vCPUs, summing to 6.2 min.", "r²SCAN relaxation in a fixed cell, 6 runs (cell with vacuum): from 14 s (30 atoms, 9 k-points, 4 steps) to 46 s (50 atoms, 6 k-points, 6 steps) on 16 vCPUs (Intel Xeon), summing to 2.8 min.", "r²SCAN single point, 7 runs: from 7 s (10 atoms, 54 k-points) to 25 s (30 atoms, 9 k-points, cell with vacuum) on 4 vCPUs (Intel Xeon), summing to 2.0 min.", "r²SCAN single point, 5 runs (cell with vacuum): from 11 s (30 atoms, 9 k-points) to 20 s (40 atoms, 15 k-points) on 16 vCPUs (Intel Xeon), summing to 80 s.", "r²SCAN single point with band energies, 3 runs (cell with vacuum): from 47 s (40 atoms, 15 k-points, bands at 22 k-points) to 52 s (50 atoms, 9 k-points, bands at 20 k-points) on 16 vCPUs (Intel Xeon), summing to 2.5 min.", "r²SCAN single point with band energies, 2 runs (10 atoms, 36 k-points, bands at 1 k-point): 13 s each on 4 vCPUs (Intel Xeon).", "HSE06 single point with band energies (10 atoms, 36 k-points, bands at 3 k-points): 10 s on 16 vCPUs (Intel Xeon).", "HSE06 single point, 3 runs (30 atoms, cell with vacuum): from 35 s (4 k-points) to 44 s (6 k-points) on 16 vCPUs (Intel Xeon), summing to 2.0 min.", "Together these used 4.2 vCPU-hours.", "These runs were for 3 cuts of its faces together."]}}